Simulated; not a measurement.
{"formula": "MgZn7Se8", "space_group": "F-43m", "property": "a dopant's or impurity's charge states, levels and formation energy", "of": {"defect": "Sc on Zn's site", "site": ["Zn", "4b", 0.5, 0.5, 0.5]}, "series": ["Guests on Zn's site in MgZn7Se8 (F-43m)", "Sc on Zn's site in different crystals"], "results": {"r²SCAN": {"method": {"name": "r²SCAN supercell at one k-point, searched from several starting structures in PBEsol, corrected for its size, and set against HSE06's band edges, with the energies of the states that are stable or nearly so from a larger supercell of 128 atoms", "program": "VASP 6.6.1 for the supercells and the alignment of the band edges, and our DFT code for the host's permittivities, gap in HSE06 and competing phases, with our own scripts for the search, the relaxations and the size correction", "known_error": "As it's run here, 16 levels of single donors were 0.12 eV from measured ones on average, or 39% of their mean depth. It gave no value for 4 more, which may be the harder ones. The tests of the method as it's run here weren't blind: the calculation, and our rules for which values count, were refined after results on those cases had been seen, though nothing was fitted to them. With earlier builds and no larger supercell, a blind test missed our pass mark on 20 donors, whose depths were 0.15 eV from measured ones on average (75% of the mean depth). Formation energies were checked only for 8 interstitial 3d metals in Si, and were 0.43 eV (16%) from measured ones on average, and mostly too low.", "formation_energies": "They are VASP's, all shifted by under 0.01 eV, which is our DFT code's difference from it on single points at a charge of +1, each with its own elements. That is because VASP's PAW files here are lighter."}, "values": {"host_band_gap_in_HSE06_eV": 2.5, "stable_charges": [1, 0], "further_charges_may_be_stable": true, "transition_levels": [{"charges": "+1/0", "rests_on": "the carrier's orbital in the distorted cell without it, which avoids self-interaction", "above_valence_band_eV": 2.3, "below_conduction_band_eV": 0.19, "kind": "electron localised at the defect"}], "formation_energy_with_fermi_level_at_valence_band_top_eV": {"+1": -0.69, "0": 1.61, "-1": 4.79}, "formation_energy_with_fermi_level_in_mid_gap_eV": 0.56, "growth_for_these_energies": {"favours_the_defect": "most", "chemical_potentials_from_elements_at_0_K_eV": {"Sc": -2.4, "Zn": 0.0}, "in_equilibrium_with": ["the phases into which the crystal would decompose, in its place", "elemental Zn", "solid ZnSe from the Materials Project", "solid MgSe from the Materials Project", "solid MgSc₂Se₄ from the Materials Project"]}, "unpaired_electrons": {"+1": 0, "0": 1}, "capture_of_a_carrier": {"charge_before": 0, "captures": "hole", "zero_phonon_line_eV": 2.3, "relaxation_energy_eV": 0.28, "mean_phonon_energy_meV": 24, "huang_rhys_factor": 11.5, "classical_barrier_to_nonradiative_capture_eV": 3.68, "emission_peak_if_radiative_eV": 2.02, "emission_width_at_300_K_eV": 0.29}}, "bader_charges": {"method": "Bader's partition of r²SCAN's density in our DFT code, on VASP's structures and spins, in units of e. They are usually much smaller than formal charges.", "by_the_cell's_charge": {"+1": {"guest": 1.79, "atom_that_it_replaces": 0.84, "nearest_neighbours": [{"element": "Se", "count": 4, "mean_charge": -0.98, "in_the_perfect_crystal": -0.84}]}}}, "second_code": {"method": "Our DFT code repeated the stable states in r²SCAN as single points on VASP's structures and spins, with its own PAW files and its own energies of the elements. It then searched each for a lower electronic state, with the spin free and the atoms held. The structures, the band edges, any change in a larger supercell and any hydrogen-like estimate are taken from the first calculation, so those aren't checked. For a localised carrier only the closed shell at its structure was repeated, since its energy is taken from that.", "levels_above_valence_band": {"(+1/0)": {"VASP_eV": 2.3, "dft_eV": 2.3, "difference_as_percent_of_the_gap": -0.2}}, "formation_energy_from_the_elements_in_mid_gap": {"VASP_eV": -1.84, "dft_eV": -1.84, "difference_as_percent": 0.1}, "search_by_charge": {"+1": "It found no state more than 0.05 eV lower."}}}, "HSE06": {"method": {"name": "HSE06 supercell at one k-point, with the atoms relaxed from where r²SCAN left them after a search in PBEsol, and corrected for its size, with r²SCAN's changes of energy in a larger supercell of 128 atoms", "program": "Our DFT code, after the semilocal runs in VASP 6.6.1, with our own scripts for the search, the relaxations and the size correction", "known_error": "As it's run here, 19 levels of single donors were 0.10 eV from measured ones on average, or 32% of their mean depth. It gave no value for 1 more, which may be the harder ones. The tests of the method as it's run here weren't blind: the calculation, and our rules for which values count, were refined after results on those cases had been seen, though nothing was fitted to them. With an earlier build of VASP, no larger supercell and the atoms held, a blind test missed our pass mark on 20 donors, whose depths were 0.13 eV from measured ones on average (59% of the mean depth)."}, "values": {"host_band_gap_eV": 2.5, "stable_charges": [1, 0], "further_charges_may_be_stable": true, "transition_levels": [{"charges": "+1/0", "rests_on": "a hydrogen-like model with r²SCAN's band mass", "above_valence_band_eV": 2.47, "below_conduction_band_eV": 0.02, "kind": "shallow donor"}]}}, "DD-RSH-CAM": {"method": {"name": "DD-RSH-CAM supercell at one k-point, with the atoms relaxed from where r²SCAN left them after a search in PBEsol, and corrected for its size, with r²SCAN's changes of energy in a larger supercell of 128 atoms", "program": "Our DFT code, after the semilocal runs in VASP 6.6.1, with our own scripts for the search, the relaxations and the size correction", "known_error": "As it's run here, 20 levels of single donors were 0.15 eV from measured ones on average, or 50% of their mean depth, and mostly too deep. The tests of the method as it's run here weren't blind: the calculation, and our rules for which values count, were refined after results on those cases had been seen, though nothing was fitted to them. With an earlier build of VASP, no larger supercell and the atoms held, a blind test missed our pass mark on 17 donors, whose depths were 0.19 eV from measured ones on average (79% of the mean depth)."}, "values": {"host_band_gap_eV": 3.2, "stable_charges": [1, 0], "further_charges_may_be_stable": true, "transition_levels": [{"charges": "+1/0", "above_valence_band_eV": 2.94, "below_conduction_band_eV": 0.26}], "capture_of_a_carrier": {"charge_before": 0, "captures": "hole", "zero_phonon_line_eV": 2.94, "relaxation_energy_eV": 0.3, "mean_phonon_energy_meV": 26, "huang_rhys_factor": 11.7, "classical_barrier_to_nonradiative_capture_eV": 5.79, "emission_peak_if_radiative_eV": 2.64, "emission_width_at_300_K_eV": 0.31}}}}, "agreement": "The functionals r²SCAN, HSE06 and DD-RSH-CAM agree that this defect can turn positive (a donor level), and that it is stable at a charge of +1 and 0. A level counts here however deep it is, and needn't dope the crystal. Further charges may be stable in each. The one level that can be compared is (+1/0): r²SCAN, HSE06 and DD-RSH-CAM put it 92%, 99% and 92% of the way up their gaps, and differ by 7% of the gap. In HSE06 it is taken as shallow, with a hydrogen-like model's depth. These results aren't independent: the hybrids start from r²SCAN's structures and spins, or from each other's, and try no other charge, and r²SCAN takes HSE06's band edges.", "formation_energy_from_the_elements_in_mid_gap": {"about": "The guest comes from its element at 0 K, and any atom that it replaces returns to its own, so no compound limits their chemical potentials. The Fermi level is in the middle of HSE06's gap, and each method has its own lowest charge there. The elements have r²SCAN's structures and magnetic orders in each method, but for weak moments and moves worth under 0.05 eV, and any change that r²SCAN found in a larger supercell is added in each. Unless it's noted otherwise, the r²SCAN and rev-vdW-DF2 values are VASP's, shifted by our DFT code's difference from it on single points in r²SCAN. The HSE06 value comes from the same code and supercells as its levels, with no dispersion forces. The rev-vdW-DF2 value comes from single points in VASP on r²SCAN's structures and spins, at each charge within 0.5 eV of the lowest in r²SCAN. HSE06's and rev-vdW-DF2's formation energies haven't been checked against measurements. HSE06's value rests on elemental Sc, and a hybrid is poorly suited to a metal with partly filled d bands.", "r²SCAN": {"program": "VASP, shifted towards our DFT code", "charge": 1, "energy_eV": -1.84}, "HSE06": {"program": "our DFT code", "charge": 1, "energy_eV": -1.75, "by_charge_with_fermi_level_at_valence_band_top_eV": {"+1": -3.0}}, "rev-vdW-DF2": {"program": "VASP, shifted towards our DFT code", "charge": 1, "energy_eV": -1.58}, "agreement": {"on_the_sign": "they agree", "spread_eV": 0.26, "spread_as_percent_of_the_mean_size": 15}}, "explaining_quantities": {"about": "These are for the first supercell, and the charges that came out stable, except those whose energy is only an estimate. Each functional relaxes from the last one's structure, and stops once it's predicted to gain under 8 meV more (16 in r²SCAN, after its first step), so distances may be a few hundredths of an Å off its own minimum, or still the last one's. One k-point can split bonds that should be equal, by as much as 6% for a soft centre in a narrow gap, and so a splitting of that size doesn't show a real distortion. A guest's move off its site may be false too. Orbitals are Kohn–Sham ones at the supercell's one k-point, which misses the band edges, and count from that functional's own valence-band top with no correction for the cell's charge, so they aren't transition levels. The nearest atoms needn't all be bonded.", "host_band_edges_on_r²SCAN's_structure_with_the_mean_potentials_aligned": {"r²SCAN": {"valence_band_top_eV": 0.0, "conduction_band_bottom_eV": 1.95}, "HSE06": {"valence_band_top_eV": -0.34, "conduction_band_bottom_eV": 2.16}}, "host_static_permittivity_in_r²SCAN_principal_values": [9.2, 9.2, 9.2], "r²SCAN": {"moments_and_shares": "within VASP's atomic spheres", "nearest_atoms_of_the_replaced_atom_Å": {"Se": [2.47, 2.47, 2.47, 2.47]}, "by_charge": {"+1": {"no_atom_moved_in_this_functional": true, "nearest_atoms_Å": {"Se": [2.57, 2.57, 2.57, 2.58]}, "guest_off_its_site_Å": 0.04, "largest_move_of_a_host_atom_Å": 0.12, "the_cell's_moment_μB": 0, "highest_filled_orbital": {"eV": -0.22, "percent_on_the_guest": 1}, "lowest_empty_orbital": {"eV": 2.35, "percent_on_the_guest": 85}}, "0": {"nearest_atoms_Å": {"Se": [2.65, 2.66, 2.66, 2.66]}, "guest_off_its_site_Å": 0.01, "largest_move_of_a_host_atom_Å": 0.19, "percent_of_the_trapped_carrier_on_the_guest": 89}}}, "HSE06": {"moments_and_shares": "Hirshfeld's and Voronoi's, in our DFT code", "nearest_atoms_of_the_replaced_atom_Å": {"Se": [2.47, 2.47, 2.47, 2.47]}, "by_charge": {"+1": {"nearest_atoms_Å": {"Se": [2.56, 2.56, 2.56, 2.56]}, "guest_off_its_site_Å": 0.03, "largest_move_of_a_host_atom_Å": 0.09, "the_cell's_moment_μB": 0, "highest_filled_orbital": {"eV": -0.23, "percent_on_the_guest": 1}, "lowest_empty_orbital": {"eV": 3.15, "percent_on_the_guest": 66}}}}, "DD-RSH-CAM": {"moments_and_shares": "Hirshfeld's and Voronoi's, in our DFT code", "nearest_atoms_of_the_replaced_atom_Å": {"Se": [2.47, 2.47, 2.47, 2.47]}, "by_charge": {"+1": {"nearest_atoms_Å": {"Se": [2.56, 2.56, 2.56, 2.56]}, "guest_off_its_site_Å": 0.03, "largest_move_of_a_host_atom_Å": 0.1, "the_cell's_moment_μB": 0, "highest_filled_orbital": {"eV": -0.24, "percent_on_the_guest": 1}, "lowest_empty_orbital": {"eV": 3.9, "percent_on_the_guest": 60}}, "0": {"nearest_atoms_Å": {"Se": [2.63, 2.63, 2.63, 2.63]}, "guest_off_its_site_Å": 0.01, "largest_move_of_a_host_atom_Å": 0.17, "the_cell's_moment_μB": 1, "moment_on_the_guest_μB": 0.78, "highest_filled_orbital": {"eV": 2.46, "percent_on_the_guest": 75}, "lowest_empty_orbital": {"eV": 4.08, "percent_on_the_guest": 2}}}}}, "structure": {"host": {"relaxed_in": "r²SCAN", "relaxed_by": "our DFT code", "cell": {"a": 11.404}, "sites": [["Mg", "4a", 0, 0, 0], ["Zn", "4b", 0.5, 0.5, 0.5], ["Zn", "24g", 0.0001, 0.25, 0.25], ["Se", "16e", 0.128, 0.128, 0.128], ["Se", "16e", 0.6251, 0.6251, 0.6251]], "starting_structure": "an ordered model of a disordered alloy, made by putting other elements into a structure from the Materials Project or the Crystallography Open Database and relaxing it with the learned potential PET-OMat"}, "defect_in_r²SCAN": {"supercell_vectors_Å": [[0.0, 11.404, 0.0], [-11.404, 0.0, 0.0], [0.0, 0.0, 11.404]], "the_16_nearest_atoms_from_the_guest_by_charge_Å": {"+1": [["Se", 1.47, 1.46, 1.52], ["Se", 1.47, -1.52, -1.47], ["Se", -1.52, 1.47, -1.47], ["Se", -1.49, -1.49, 1.49], ["Zn", 0.0, 2.87, -2.87], ["Zn", 2.87, 2.87, 0.0], ["Zn", 2.87, 0.0, -2.87], ["Zn", -0.06, -2.92, -2.87], ["Zn", -0.06, 2.87, 2.93], ["Zn", -2.92, -0.06, -2.88], ["Zn", -2.92, 2.88, 0.06], ["Zn", 2.88, -2.92, 0.06], ["Zn", 2.88, -0.06, 2.93], ["Zn", -2.92, 0.0, 2.91], ["Zn", 0.01, -2.91, 2.92], ["Zn", -2.91, -2.92, 0.0]], "0": [["Se", -1.55, 1.53, -1.52], ["Se", 1.53, -1.54, -1.53], ["Se", 1.53, 1.53, 1.54], ["Se", -1.54, -1.53, 1.53], ["Zn", -0.02, 2.89, -2.88], ["Zn", 2.88, -0.01, -2.89], ["Zn", 2.88, 2.89, 0.01], ["Zn", 2.88, -2.89, 0.0], ["Zn", 2.88, 0.0, 2.9], ["Zn", -0.01, -2.89, -2.88], ["Zn", -0.01, 2.89, 2.9], ["Zn", -2.9, -0.01, -2.88], ["Zn", -2.9, 2.89, 0.01], ["Zn", -0.01, -2.89, 2.9], ["Zn", -2.9, -2.9, 0.01], ["Zn", -2.9, -0.01, 2.9]]}}}, "notes": {"on all the methods": ["Charges from +1 to −1 were calculated, in a supercell of 64 atoms whose images lie 11.4 Å apart. There, at one mean-value k-point, away from Γ, VASP relaxed 33 defect structures with PBEsol, and then, with r²SCAN, the best at each charge that the defect held. A relaxation stops, often at its first step in the second functional, once it is predicted to gain under 4 meV more in the first or 8 meV in the second (16 after its first step), and that gain is counted. One that runs out of steps may have up to 50 meV left. The size correction (after Kumagai and Oba) uses a static permittivity of 9.2. Of the structures in PBEsol, 8 began from random distortions on the reported site, at charges of +1 and 0. Where PBEsol left other forms near the best there, the lowest few were relaxed in r²SCAN too. Last, four in PBEsol began from the best structure of a nearby charge. That stage found no clearly lower state that is counted. Each of two sites of Zn had its own search through the charges. The numbers here are for the site Zn1, on which the defect costs least in r²SCAN, to within 0.05 eV, at a charge of 0.", "The levels on the other site are only for information, and are from r²SCAN's energies in the first supercell, counted from HSE06's valence-band top. On Zn2 it costs 0.03 eV more in mid-gap, and has (+1/0) at 2.34 eV.", "Only the nearest neighbours are listed, so longer bonds may be left out.", "An element's sites are numbered in the order in which the structure lists them.", "Every value leaves out spin–orbit coupling, which in r²SCAN narrows the host's gap by 0.12 eV (6%).", "The host was relaxed with its symmetry kept. On a coarser k-mesh that both codes took, VASP's gap with the supercell's PAW files differs from our DFT code's in HSE06 by −0.019 eV (−0.7%), and in DD-RSH-CAM by −0.023 eV (−0.7%).", "DD-RSH-CAM's share of exact exchange comes from the electronic permittivity in r²SCAN, and wasn't made self-consistent. Fitted to the screening in the random-phase approximation on r²SCAN's bands, its inverse range is 1.22 Å⁻¹.", "The search can still miss a lower structure. In 91 settled defects of a random sample, twelve further random starting structures at each charge that they held lowered the least energy at some Fermi level by over 0.1 eV in 11, in r²SCAN's first supercell. The median of those falls was 0.4 eV (17% of the gap), and the largest 1.9 eV. Counting unstable charges too, 27 of 424 states fell by over 0.1 eV. This record's values include no such further random structures.", "To scale any error here, 0.1 eV is 4% of this crystal's gap in HSE06. The tests and other runs of ours that the methods' notes cite mostly used earlier builds of the programs."], "on r²SCAN": ["Aligned by the mean electrostatic potential, HSE06's valence-band top lies 0.34 eV below r²SCAN's, and its conduction-band bottom 0.20 eV above r²SCAN's, whose gap is 1.95 eV with the supercell's settings. Unless it is said below, a deep level stays put while those edges move, so its depth changes by that edge's shift.", "With r²SCAN, VASP also relaxed the states that are stable or nearly so in a larger supercell, of 128 atoms whose images lie 16.1 Å apart, and corrected them likewise. That changed their energies by +0.02 eV at +1, +0.02 eV at 0 and −0.03 eV at 0 with the electron trapped. The results include those changes, while the structures and the relaxation that follows a capture are the first cell's. Any other charge takes the change of the nearest one that was repeated without a trapped carrier. Counting from the valence-band top, the first cell alone gave (+1/0) at 2.35 eV.", "At the level (+1/0) the electron is localised on a single Sc (one with 4 Se neighbours). Its energy is taken from the orbital that it fills, in the distorted cell with that orbital empty, since r²SCAN would spread it out, and moves with the conduction-band bottom from r²SCAN to HSE06. It isn't known whether the defect can turn negative, since no starting structure put a second electron into the first one's distortion.", "At a charge of +1, it has 4 Se at 2.58 Å, where Zn had 4 Se at 2.47 Å. At a charge of 0 the defect has the localised electron. 89% of its orbital is on one Sc. The Sc's 4 bonds to Se, of 2.58 Å, lengthen by 0.08 Å.", "At a charge of −1 it or the atoms near it can rearrange, but the best such structure that was found misses being stable by 0.68 eV where it comes nearest: it has 4 Se at 2.59 to 2.77 Å and 2 Zn at 2.78 to 3.13 Å, where Zn had 4 Se at 2.47 Å, and lies 0.3 Å off the site, and one Zn atom has moved 1.3 Å towards the defect's site.", "These energies put the crystal 8 meV per atom above its competing phases of other formulas, which is within the functional's error, so it is taken as level with them, which narrows the chemical potentials' range or fixes them.", "At a charge of 0 the defect can capture a hole from the valence-band top, which frees 2.30 eV. The atoms then move, by 1.9 amu^½ Å in mass-weighted distance, and give 0.28 eV to phonons, so the emission peaks at 2.02 eV. Of that relaxation, 0.09 eV is the correction for the cell's size, mostly for the ions' polarisation beyond it. The motion and its forces are only those within the cell. By the forces that set off that motion, the phonons' mean energy is 24 meV, and so the Huang–Rhys factor is 12. That makes the band 0.19 eV wide at half its height in the cold, and 0.29 eV at 300 K. The two states' parabolas cross 3.7 eV up, which is the classical barrier to capture without light. Any error in HSE06's gap passes into these energies. Stiff modes rule the phonons' mean energy, so the Huang–Rhys factor is a lower bound. In our tests of an earlier version of this method in GaN, emission peaks were 0.15 to 0.9 eV too low, or 4 to 26% of its gap.", "Where Sc has a partly filled d or f shell, its levels are less sure, since r²SCAN misplaces such a shell. At a charge of −1 the extra electrons spread widely from each of the search's usual starting structures that settled in PBEsol, whose conduction band lies too low. So three distorted starting structures were relaxed again at a k-point where that band lies 0.82 eV higher. The lowest structure that kept those electrons localised was relaxed in r²SCAN at the usual k-point, and kept them there too.", "With the Fermi level less than 0.69 eV above the valence-band top its energy is below zero, so it would form until it had pushed the Fermi level back.", "HSE06 often makes so wide a gap too narrow, by a few tenths of an eV or, in the widest, by over 2 eV, so levels may lie further from one edge or both than is given, and one just inside the true gap may be missed. The edges' error also passes into the formation energies of charged states, and of those with a shallow or localised carrier.", "The chemical potentials rest on energies at 0 K in r²SCAN, by our DFT code, of the elements, the host and any competing phases, each relaxed within its symmetry and searched for lower magnetic states in small cells. Those phases were picked from lists of known and predicted crystals by earlier calculations and learned potentials' estimates, so one may have been missed. Unmeasured cells that seem to be only the host with a little of the guest weren't counted."], "on HSE06": ["Our DFT code then relaxed the perfect cell and four of the defect's structures in HSE06, on the same lattice. The perfect cell's atoms hardly moved. The valence-band top and the gap of 2.50 eV are HSE06's by our DFT code for the crystal's own cell, whose atoms were relaxed likewise, but on a k-mesh and with its symmetry kept. That hardly changed the gap.", "At each structure's end our DFT code searched for a lower electronic state, with the net spin free. The atoms were held in that search, so it can miss a state that is lower only once they have moved. For the states that count it found none more than 0.03 eV lower.", "With r²SCAN, VASP also relaxed the states that are stable or nearly so in a larger supercell, of 128 atoms whose images lie 16.1 Å apart, and corrected them likewise. That changed their energies by +0.02 eV at +1 and −0.03 eV at 0. HSE06 wasn't run in that cell, and its energies at those charges are given the same changes. Any other charge takes the change of the nearest one that was repeated without a trapped carrier. Where its own electron is spread and not trapped, that state takes the change of the one without it.", "As the Fermi level rises through the gap, the defect's charge goes from +1 to 0. (+1/0) is shallow: no deeper state of its electron was found, and a hydrogen-like model with a calculated band mass of 0.14 free-electron masses binds it by roughly 0.023 eV. No negative state was found to be stable in the gap (but no starting structure put a second electron into the first one's distortion).", "Counting from the valence-band top, the study from r²SCAN's energies, in the same gap, has (+1/0) at 2.30 eV. That study's energy at a charge of 0 isn't plain r²SCAN's, whose self-interaction tends to spread a carrier. The trapped electron's energy is taken from its orbital, as calculated in the same structure without that carrier.", "At a charge of +1, it has 4 Se at 2.56 Å, where Zn had 4 Se at 2.47 Å.", "At a charge of −1 it can rearrange, but the best such structure that was found misses being stable by 0.73 eV where it comes nearest: it has 4 Se at 2.58 to 2.76 Å and 2 Zn at 2.79 to 3.10 Å, where Zn had 4 Se at 2.47 Å, and lies 0.3 Å off the site, and one Zn atom has moved 1.2 Å towards the defect's site.", "The defect's own relaxation in HSE06 gained 0.00 eV at +1, 0.01 eV at 0 and 0.02 eV at −1.", "Where Sc has a partly filled d or f shell, its levels are less sure, since its starting structures and spins come from semilocal functionals, and a hybrid too can misplace such a shell. At a charge of −1 the extra electrons spread widely from each of the search's usual starting structures that settled in PBEsol, whose conduction band lies too low. So three distorted starting structures were relaxed again at a k-point where that band lies 0.82 eV higher. The lowest structure that kept those electrons localised was relaxed in r²SCAN at the usual k-point, and kept them there too.", "A shallow level's depth isn't the hybrid's own, since the model takes the mass and permittivity that the study in r²SCAN used. HSE06 often makes so wide a gap too narrow, by a few tenths of an eV or, in the widest, by over 2 eV, so levels may lie further from one edge or both than is given, and one just inside the true gap may be missed."], "on DD-RSH-CAM": ["Our DFT code then relaxed the perfect cell and four of the defect's structures in DD-RSH-CAM, on the same lattice. The perfect cell's atoms moved by up to 0.01 Å, which gained 0.02 eV, and the defect's structures were given the same moves beforehand. The valence-band top and the gap of 3.20 eV are DD-RSH-CAM's by our DFT code for the crystal's own cell, whose atoms were relaxed likewise, but on a k-mesh and with its symmetry kept. That hardly changed the gap. DD-RSH-CAM's share of exact exchange falls from 100% at short range to 16% at long range, which is the inverse of the crystal's electronic permittivity, and is half way between at 0.4 Å.", "At each structure's end our DFT code searched for a lower electronic state, with the net spin free. The atoms were held in that search, so it can miss a state that is lower only once they have moved. For the states that count it found none more than 0.03 eV lower.", "With r²SCAN, VASP also relaxed the states that are stable or nearly so in a larger supercell, of 128 atoms whose images lie 16.1 Å apart, and corrected them likewise. That changed their energies by +0.02 eV at +1 and −0.03 eV at 0. DD-RSH-CAM wasn't run in that cell, and its energies at those charges are given the same changes. Any other charge takes the change of the nearest one that was repeated without a trapped carrier. Where its own electron is spread and not trapped, that state takes the change of the one without it.", "As the Fermi level rises through the gap, the defect's charge goes from +1 to 0. (+1/0) lies 2.94 eV above the valence-band top and 0.26 eV below the conduction-band bottom. No negative state was found to be stable in the gap (but no starting structure put a second electron into the first one's distortion).", "Counting from the valence-band top, the study from r²SCAN's energies, in HSE06's gap of 2.5 eV, has (+1/0) at 2.30 eV. That puts (+1/0) 0.19 eV below HSE06's conduction-band bottom. That study's energy at a charge of 0 isn't plain r²SCAN's, whose self-interaction tends to spread a carrier. The trapped electron's energy is taken from its orbital, as calculated in the same structure without that carrier.", "At a charge of +1, it has 4 Se at 2.56 Å, where Zn had 4 Se at 2.47 Å. At a charge of 0, with one unpaired electron and 78% of the atoms' spin on one Sc, it has 4 Se at 2.63 Å, where Zn had 4 Se at 2.47 Å.", "At a charge of −1 it can rearrange, but the best such structure that was found misses being stable by 0.47 eV where it comes nearest: it has 4 Se at 2.57 to 2.74 Å and 2 Zn at 2.84 to 3.10 Å, where Zn had 4 Se at 2.47 Å, and lies 0.3 Å off the site, and one Zn atom has moved 1.2 Å towards the defect's site.", "The defect's own relaxation in DD-RSH-CAM gained 0.01 eV at +1, 0.02 eV at 0 and 0.05 eV at −1.", "At a charge of 0 the defect can capture a hole from the valence-band top, which frees 2.94 eV. The atoms then move, by 1.8 amu^½ Å in mass-weighted distance, and give 0.30 eV to phonons, so the emission peaks at 2.64 eV. Of that relaxation, 0.10 eV is the correction for the cell's size, mostly for the ions' polarisation beyond it. The motion and its forces are only those within the cell. By the forces that set off that motion, the phonons' mean energy is 26 meV, and so the Huang–Rhys factor is 12. That makes the band 0.21 eV wide at half its height in the cold, and 0.31 eV at 300 K. The two states' parabolas cross 5.8 eV up, which is the classical barrier to capture without light. Any error in DD-RSH-CAM's gap passes into these energies. Stiff modes rule the phonons' mean energy, so the Huang–Rhys factor is a lower bound. This hybrid's light, as it's calculated here, wasn't checked against measurement.", "Where Sc has a partly filled d or f shell, its levels are less sure, since its starting structures and spins come from semilocal functionals, and a hybrid too can misplace such a shell. At a charge of −1 the extra electrons spread widely from each of the search's usual starting structures that settled in PBEsol, whose conduction band lies too low. So three distorted starting structures were relaxed again at a k-point where that band lies 0.82 eV higher. The lowest structure that kept those electrons localised was relaxed in r²SCAN at the usual k-point, and kept them there too."]}, "run_times": ["HSE06 single point, with a search for lower states, in our DFT code (64 atoms): 235 s on 8 vCPUs (AMD EPYC).", "HSE06 relaxation, with a search for lower states, in our DFT code, 5 runs (64 atoms): 91 to 3,040 s each on 8 vCPUs (AMD EPYC, Intel Xeon).", "HSE06 band edges of the host in our DFT code (16 atoms): 20 s on 16 vCPUs (AMD EPYC).", "HSE06 relaxation of the host's own cell in our DFT code (16 atoms): 105 s on 8 vCPUs (Intel Xeon).", "HSE06 band edges of the host in our DFT code (16 atoms): 64 s on 8 vCPUs (AMD EPYC).", "DD-RSH-CAM single point, with a search for lower states, in our DFT code, 2 runs (64 atoms): 280 to 435 s each on 8 vCPUs (AMD EPYC, Intel Xeon).", "DD-RSH-CAM relaxation, with a search for lower states, in our DFT code, 5 runs (64 atoms): 210 to 5,249 s each on 8 vCPUs (AMD EPYC, Intel Xeon).", "DD-RSH-CAM band edges of the host in our DFT code (16 atoms): 48 s on 16 vCPUs (AMD EPYC).", "DD-RSH-CAM relaxation of the host's own cell in our DFT code (16 atoms): 224 s on 8 vCPUs (Intel Xeon).", "DD-RSH-CAM band edges of the host in our DFT code (16 atoms): 260 s on 8 vCPUs (Intel Xeon).", "HSE06 single point of a reference in our DFT code, 2 runs (2 atoms): 15 to 18 s each on 8 vCPUs (AMD EPYC).", "r²SCAN single point, with a search for lower states, in our DFT code, 3 runs (64 atoms): 57 to 188 s each on 8 vCPUs (AMD EPYC, Intel Xeon).", "r²SCAN single point of a reference in our DFT code, 2 runs (2 atoms): 4 to 13 s each on 8 vCPUs (AMD EPYC)."]}